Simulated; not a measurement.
{"formula": "La2Rh2Al", "space_group": "Cmce", "property": "optical response and colour of a metal", "method": {"name": "r²SCAN", "program": "dft", "known_error": "In our tests on 21 metals, its reflectance near 633 nm missed the measured one by 4 percentage points in the median, but by 19 to 28 in copper, TiN and AuAl₂, and in an earlier test by 38 in VN."}, "notes": ["The spectrum is that of independent particles, without local fields or spin–orbit coupling. The free electrons' damping isn't calculated, but taken as 0.1 eV. The transitions between bands are smeared by 0.1 eV, and their lifetimes, which would smooth peaks and dips, are left out.", "A reflectance is a flat surface's at normal incidence, and the colour is that of its mirror reflection in daylight. They and ε are means over polarisations. The film is free-standing and has that mean ε, and the sunlight is AM1.5G. The sphere is far smaller than the wavelength, and a value for a range is a mean over photon energy.", "r²SCAN misplaces the f levels of La, so the transitions from or to them are unreliable.", "The lowest plasmon is taken as the first energy at which ε₁ rises through zero with an ε₂ under 2, or under 5 if that zero is sharp. The strongest peak of energy loss can lie far higher. Over 8 eV ε₁ often grazes zero, so the plasmon can be many eV wide, and another zero could have counted. Its energy hasn't been tested against measurement."], "caution": "The crystal's structure or ground state is in some doubt; see the notes after the results.", "structure": {"cell": {"a": 5.983, "b": 10.61, "c": 7.045}, "sites": [["La", "8f", 0, 0.16, 0.4153], ["Rh", "8e", 0.25, 0.3998, 0.25], ["Al", "4a", 0, 0, 0]], "relaxed_in": "r²SCAN", "starting_structure": "a calculated one, made by putting other elements into a structure from the Materials Project or the Crystallography Open Database and relaxing it with the learned potential PET-OMat"}, "values": {"unscreened_plasma_energy_of_free_electrons_eV": 3.18, "least_unscreened_plasma_energy_over_polarisations_eV": 3.01, "polarisation_of_plasmon_and_onset": "none, as they are those of the mean ε", "lowest_plasmon_eV": 11.94, "interband_onset_eV": null, "reflectance_percent": {"450 nm": 53, "550 nm": 50, "633 nm": 52, "650 nm": 52}, "permittivity_at_633_nm": {"ε1": 1.5, "ε2": 20}, "interband_ε2": {"0.5 eV": 55, "0.75 eV": 41, "1 eV": 28, "1.25 eV": 24, "1.5 eV": 24, "2 eV": 19, "3 eV": 15, "5 eV": 7.1}, "colour_CIELAB": {"L*": 76, "a*": 2, "b*": -2, "C*": 2}, "sunlight_absorbed_by_an_opaque_piece_percent": 44, "daylight_through_a_10_nm_film_percent": 24, "width_of_hyperbolic_range_eV": 0.0, "absorption_of_a_small_sphere_in_water_um2_per_um3": {"400 to 700 nm": 14, "700 to 1350 nm": 5.8}, "mean_interband_ε2_from_800_to_2500_nm": 33}, "ground_state": {"method": "r²SCAN", "program": "dft", "energy_above_hull_meV_per_atom": 19, "magnetic_order": "none"}, "notes_on_the_results": {"notes": ["The free electrons' plasma energy is 3.18 eV (3.2 along a, 3.0 along b and 3.3 along c). The mean ε₁ first rises through zero at 1.14 eV, but with an ε₂ of 25 that is too damped to count as a plasmon. The lowest zero that is sharp, or has little loss, is the plasmon at 11.94 eV.", "The mean ε₂ of the transitions between bands is already over 1 at 0.3 eV, the lowest energy that is looked at, so no onset is given. A clear window, in which it stays under 1 just above the plasmon, is looked for only where the plasmon lies under 5 eV.", "At 633 nm, by axis, ε is −0.37 + 20i along a, 5.0 + 16i along b and −0.21 + 24i along c. Depending on the polarisation, it reflects 54% along a, 45% along b and 57% along c, a contrast of 11 points by the unrounded values.", "The absorption of a small sphere of it in water has no strong, clear peak between 0.5 and 5 eV, but rises to 75 μm² per μm³ by 5 eV. The sphere's plasmon needs ε₁ near −3.5 and a small ε₂.", "From 2.46 eV to 3.55 eV, ε₁ is negative for one polarisation and positive for another, and that is the widest of several such stretches. But to count as hyperbolic it has to be larger in size than ε₂ in both, and no such range is 0.05 eV wide. Within that stretch it comes nearest at 3.12 eV, where ε is −3.7 + 14i along a, 2.3 + 13i along b and −3.7 + 17i along c.", "The remaining notes are on the crystal's structure and ground state.", "Another structure of this formula, one from Alexandria in space group C2/c, lies 17 meV per atom below the crystal."]}, "run_times": {"this_property": ["r²SCAN single point with independent-particle optics (10 atoms, 240 k-points, 60-point k-mesh for the optics, 192 bands, k·p interpolation between the k-points): 2.9 min on 4 vCPUs (AMD EPYC)."]}}